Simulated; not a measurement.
{"formula": "Ba6N3Br2Cl", "space_group": "P-3m1", "property": "electric field gradients and quadrupole couplings", "method": {"name": "r²SCAN+rVV10", "program": "dft", "known_error": "In our tests on 74 crystals, 83 quadrupole couplings of various elements lay typically 10% from the measured ones, and within 25% four times in five, though small ones can be far off."}, "notes": ["The gradients are for atoms at rest. Vzz is the tensor's principal value of largest size. A coupling is the size of eQVzz/h, for the isotope's tabulated quadrupole moment Q (Stone, IAEA, INDC(NDS)-0833, 2021). A site's number counts its element's sites in the structure's order.", "The remaining notes are on the crystal's structure and ground state.", "The gap in r²SCAN+rVV10 is typically 20 to 30% too narrow, by our tests."], "values": {"sites": {"Ba1": {"Vzz_1e21_V_per_m2": -0.56, "asymmetry": 0.0, "isotope": "137Ba", "quadrupole_coupling_size_MHz": 3.18, "highest_NQR_line_MHz": 1.59}, "Ba2": {"Vzz_1e21_V_per_m2": -0.53, "asymmetry": 0.0, "isotope": "137Ba", "quadrupole_coupling_size_MHz": 3.04, "highest_NQR_line_MHz": 1.52}, "Ba3": {"Vzz_1e21_V_per_m2": 0.27, "asymmetry": 0.0, "isotope": "137Ba", "quadrupole_coupling_size_MHz": 1.52, "highest_NQR_line_MHz": 0.76}, "N1": {"Vzz_1e21_V_per_m2": 0.89, "asymmetry": 0.0, "isotope": "14N", "quadrupole_coupling_size_MHz": 0.439, "highest_NQR_line_MHz": 0.329}, "N2": {"Vzz_1e21_V_per_m2": 0.89, "asymmetry": 0.0, "isotope": "14N", "quadrupole_coupling_size_MHz": 0.44, "highest_NQR_line_MHz": 0.33}, "Br": {"Vzz_1e21_V_per_m2": 5.02, "asymmetry": 0.0, "isotope": "79Br", "quadrupole_coupling_size_MHz": 37.5, "highest_NQR_line_MHz": 18.7}, "Cl": {"Vzz_1e21_V_per_m2": 1.05, "asymmetry": 0.0, "Vzz_axis": "along c", "isotope": "35Cl", "quadrupole_coupling_size_MHz": 2.07, "highest_NQR_line_MHz": 1.03}}}, "structure": {"cell": {"a": 4.098, "c": 23.329}, "sites": [["Ba", "2c", 0, 0, 0.2753], ["Ba", "2d", "1/3", "2/3", 0.0628], ["Ba", "2d", "1/3", "2/3", 0.599], ["N", "1a", 0, 0, 0], ["N", "2d", "1/3", "2/3", 0.3382], ["Br", "2d", "1/3", "2/3", 0.831], ["Cl", "1b", 0, 0, 0.5]], "relaxed_in": "r²SCAN+rVV10", "starting_structure": "a calculated one from the Materials Project"}, "ground_state": {"method": "r²SCAN+rVV10", "program": "dft", "energy_above_hull_meV_per_atom": 5, "magnetic_order": "none"}, "notes_on_the_results": {"notes": ["By Löwdin's projections, Cl's p orbital along the axis of Vzz holds 1.80 electrons, and the two across it 1.83 each on average. These counts move charge from anions to cations, so they compare only between sites with like neighbours, and to about 0.03 electron. In our tests an imbalance of under 0.2 electron followed the gradient poorly."]}, "run_times": {"this_property": ["r²SCAN+rVV10 single point with electric field gradients (12 atoms, 144 k-points): 27 s on 4 vCPUs (Intel Xeon).", "r²SCAN+rVV10 single point (12 atoms, 144 k-points): 34 s on 4 vCPUs (Intel Xeon).", "Together these used 4.1 vCPU-minutes."]}}